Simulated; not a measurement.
{"formula": "Ti2Pt8Ge", "space_group": "Immm", "property": "electric field gradients and quadrupole couplings", "method": {"name": "r²SCAN", "program": "dft", "known_error": "These runs use's own PAW data, which differ from the ground state's."}, "notes": ["The gradients are for atoms at rest. Vzz is the tensor's principal value of largest size. A coupling is the size of eQVzz/h, for the isotope's tabulated quadrupole moment Q (Stone, IAEA, INDC(NDS)-0833, 2021). A site's number counts its element's sites in the structure's order.", "Spin–orbit coupling is left out, which can move the gradients at and beside Pt. In our tests it moved some heavy elements' by next to nothing, and Bi's in Bi₂Se₃ by over half."], "caution": "Some of these results are doubtful; see the notes after them.", "values": {"sites": {"Ti": {"Vzz_1e21_V_per_m2": -1.95, "asymmetry": 0.55, "isotope": "49Ti", "quadrupole_coupling_size_MHz": 11.7, "highest_NQR_line_MHz": 2.42}, "Pt1": {"Vzz_1e21_V_per_m2": -7.94, "asymmetry": 0.73, "Vzz_axis": "along b (towards a neighbouring Pt)"}, "Pt2": {"Vzz_1e21_V_per_m2": -9.19, "asymmetry": 0.74, "Vzz_axis": "along a"}, "Pt3": {"Vzz_1e21_V_per_m2": 12.4, "asymmetry": 0.05, "Vzz_axis": "at 68° to its shortest bond (to Ge)"}, "Ge": {"Vzz_1e21_V_per_m2": 11.1, "asymmetry": 0.47, "isotope": "73Ge", "quadrupole_coupling_size_MHz": 52.5, "highest_NQR_line_MHz": 8.6}}}, "structure": {"cell": {"a": 4.456, "b": 5.679, "c": 13.506}, "sites": [["Ti", "4i", 0, 0, 0.1885], ["Pt", "4g", 0, 0.2409, 0], ["Pt", "4j", 0.5, 0, 0.3145], ["Pt", "8l", 0, 0.262, 0.3617], ["Ge", "2c", 0.5, 0.5, 0]], "relaxed_in": "r²SCAN", "starting_structure": "a calculated one from the Alexandria database"}, "ground_state": {"method": "r²SCAN", "program": "dft", "energy_above_hull_meV_per_atom": 85, "magnetic_order": "none"}, "notes_on_the_results": {"notes": ["By Löwdin's projections in the DFT code, Pt1's d orbitals hold 9.02 electrons, and dxy + dx²−y² − (dxz + dyz)/2 − dz² is −0.05, with z along the axis of Vzz; Pt2's d orbitals hold 9.02 electrons, and dxy + dx²−y² − (dxz + dyz)/2 − dz² is 0.00, with z along the axis of Vzz; Pt3's d orbitals hold 8.97 electrons, and dxy + dx²−y² − (dxz + dyz)/2 − dz² is −0.06, with z along the axis of Vzz. These counts move charge from anions to cations, so they compare only between sites with like neighbours, and to about 0.03 electron. A positive imbalance makes Vzz more positive, but uneven p orbitals, which aren't counted, often outweigh it.", "The gradient at Pt1, Pt2 and Pt3 is what is left of large parts that cancel.", "At Ti and Ge, a coarser mesh of k-points may change the gradient by up to a quarter, or by 0.04 × 10²¹ V/m² where it is small.", "We haven't compared a gradient at Pt1, Pt2 and Pt3 with measurement, so the known error doesn't cover it."]}, "run_times": {"this_property": ["r²SCAN single point with electric field gradients (11 atoms, 1,125 k-points): 76 s on 4 vCPUs (Intel Xeon).", "r²SCAN single point with electric field gradients on a coarser k-mesh as a check (11 atoms, 540 k-points): 53 s on 4 vCPUs (Intel Xeon).", "r²SCAN single point (11 atoms, 540 k-points): 82 s on 4 vCPUs (Intel Xeon).", "Together these used 14 vCPU-minutes."]}}